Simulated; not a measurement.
{"formula": "Ba2GdSbO6", "space_group": "R-3", "property": "magnetic ordering temperature, exchange couplings and magnons", "method": {"name": "r²SCAN fit to collinear orders' energies, with a classical Monte Carlo", "program": "The DFT code and UppASD 6.0.2", "known_error": "Our tests had too few crystals with such spins to give its error."}, "notes": ["These values belong to the calculated collinear order, which may well not be the real one, and another order would have others.", "The couplings are from the energies of collinear orders, with the relaxed crystal held. 12 runs were made, in cells of up to 40 atoms. The k-meshes have 16 to 36 points.", "The model leaves out anisotropy, which can hold a collinear order against a small gain.", "The Curie–Weiss temperature is much rougher than an ordering temperature, and can have the wrong sign where couplings compete.", "A coupling's neighbours are the number of such pairs that an atom of its first site has, on average.", "With the same couplings, quantum spins S would have mean-field and Curie–Weiss temperatures (S + 1)/S times as large as these classical ones.", "The model leaves out the spins' dipolar energy, which matters where they order at a few kelvin.", "The values leave out spin–orbit coupling.", "The remaining notes are on the crystal's structure and ground state.", "The gap in r²SCAN is typically 20 to 30% too narrow, by our tests.", "r²SCAN can choose the wrong magnetic order, or give one to a crystal that really has none."], "caution": "Some of these results are doubtful; see the notes after them.", "values": {"curie_temperature_K": null, "mean_field_temperature_K": null, "curie_weiss_temperature_K": -1.4, "model_keeps_the_order": false, "magnon_bandwidth_meV": null, "mean_spins_with_what_they_induce_μB": {"Gd": 7.0}, "chief_couplings": [{"pair": "Gd–Gd", "distance_Å": 6.0, "neighbours": 12, "J_meV": -0.03}, {"pair": "Gd–Gd", "distance_Å": 8.49, "neighbours": 6, "J_meV": 0.0}]}, "structure": {"cell": {"a": 6.009, "c": 14.685}, "sites": [["Ba", "6c", 0, 0, 0.2502], ["Gd", "3a", 0, 0, 0], ["Sb", "3b", 0, 0, 0.5], ["O", "18f", 0.0215, 0.4874, 0.2449]], "relaxed_in": "r²SCAN", "starting_structure": "a calculated one from the Alexandria database"}, "ground_state": {"method": "r²SCAN", "program": "dft", "energy_above_hull_meV_per_atom": 0, "magnetic_order": "ferromagnetic", "kind_of_order_is_decided_in_this_method": false}, "notes_on_the_results": {"notes": ["They are fitted to E = −Σ J e·e over pairs of unit vectors, so a positive J favours parallel spins. There are 3 couplings, out to 8.5 Å, which take in those of longer bonds. The fit misses the energies by 0.01 meV per spin, where those energies span 0.24 meV per spin. One of the orders lies 0.23 meV per spin below the calculated order.", "All of one atom's couplings add up to: Gd −0.37 meV.", "Cooled in UppASD, the model ends in another collinear order, 0.24 meV per spin below this order. In that state the Gd–Gd pairs at 6.00 Å that are parallel in this order have a mean cosine of −0.33, and the Gd–Gd pairs at 8.49 Å that are parallel in this order have a mean cosine of +0.33.", "In a classical Monte Carlo (UppASD) the cooled state orders at 0.15 K, against 0.42 K in mean field. Since that state isn't the collinear order that was calculated, neither of its temperatures is given as a value.", "The remaining notes are on the crystal's structure and ground state.", "The magnetic order is undecided, since the lowest states are too close to rank with confidence.", "The gap depends on the order: in r²SCAN and on the same k-points, another state, with opposed spins and no net moment, has a gap that is 0.11 eV wider."]}, "run_times": {"this_property": ["r²SCAN single point, 10 runs (spin-polarised): from 8 s (20 atoms, 32 k-points) to 29 s (40 atoms, 3×3×3 k-mesh) on 16 vCPUs, summing to 2.7 min.", "r²SCAN single point, 2 runs (20 atoms, 32 k-points, spin-polarised): 21 to 24 s each on 4 vCPUs (Intel Xeon).", "UppASD, classical Heisenberg Monte Carlo temperature scan with the model's ground state (1 spin and 9 couplings per cell, supercells of some thousands of spins): 26 s on 16 vCPUs (Intel Xeon).", "Together these used 53 vCPU-minutes."]}}